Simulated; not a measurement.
{"formula": "RuMo2Se4", "space_group": "P-1", "property": "point defect", "of": {"defect": "O on Se's site", "site": ["Se", "2i", 0.2769, 0.7873, 0.7835]}, "method": {"name": "HSE06 supercell at one k-point, with the atoms held where r²SCAN left them after a search in PBEsol, and corrected for its size", "program": "VASP 6.6.1, with our DFT code for the band gap and the permittivities, and pydefect 0.10.1 for the correction"}, "notes": ["VASP then ran HSE06 on one of the defect's structures and on the perfect cell, with the atoms held. Those are the states that were stable in r²SCAN or might become so, and the hybrid hasn't tested any other charge. The valence-band top is the perfect cell's highest level, moved by r²SCAN's step from its k-point to the true top, and the gap of 0.9 eV is HSE06's by our DFT code.", "An electron that might trap itself beside it wasn't sought. Only the nearest neighbours are listed, so longer bonds may be left out."], "values": {"host_band_gap_eV": 0.91, "stable_charges": [0], "transition_levels": []}, "structure": {"cell": {"a": 6.705, "b": 6.709, "c": 6.814, "alpha": 92.14, "beta": 94.38, "gamma": 94.02}, "sites": [["Ru", "2i", 0.0504, 0.4108, 0.238], ["Mo", "2i", 0.0845, 0.7625, 0.448], ["Mo", "2i", 0.2633, 0.4589, 0.5906], ["Se", "2i", 0.1222, 0.285, 0.8825], ["Se", "2i", 0.2304, 0.1311, 0.3809], ["Se", "2i", 0.2769, 0.7873, 0.7835], ["Se", "2i", 0.3705, 0.6265, 0.2716]], "relaxed_in": "r²SCAN", "starting_structure": "a calculated one from the Materials Project"}, "ground_state": {"method": "r²SCAN", "program": "our DFT code", "energy_above_hull_meV_per_atom": 0, "magnetic_order": "none"}, "notes_on_the_results": {"notes": ["Charges from +2 to −2 were calculated, in a supercell of 56 atoms whose images lie 10.9 Å apart. There, at one mean-value k-point, away from Γ, VASP relaxed 17 defect structures with PBEsol, and then, with r²SCAN, the best at each charge that the defect held. A relaxation stops, often at its first step in the second functional, once it is predicted to gain under 4 meV more in the first or 8 meV in the second, and that gain is counted. One that runs out of steps may have up to 50 meV left. The size correction (after Kumagai and Oba) uses a static permittivity of 13.6 to 18.0 by axis. Of three sites it is on the one that is lowest at a charge of 0, by 0.42 and 0.51 eV in PBEsol. Its other charges were started only there, and on another site its levels may differ. Of the four sites that Se has, only three were calculated.", "The defect is neutral at every Fermi level, with no level found in the gap. No positive state was found to be stable in the gap. No negative state was found to be stable in the gap.", "Counting from the valence-band top, the study from r²SCAN's energies, in the same gap, has no level in the gap.", "At a charge of 0, it has 2 Mo at 2.05 Å and 1 Ru at 2.08 Å, where Se had 1 Ru at 2.48 Å and 2 Mo at 2.52 Å, and lies 0.6 Å off the site.", "The remaining notes are on the crystal's structure and ground state.", "At its size, the gap in r²SCAN is typically 20 to 40% too narrow, by our tests, and can be under half the real one."], "on_the_method": {"known_error": "This sort of defect wasn't checked systematically, but donors' levels deeper than 0.1 eV were 0.3 eV from measured ones on average, and anion vacancies' 0.5 eV."}}, "run_times": {"this_property": ["Our DFT code, r²SCAN single point (14 atoms, 36 k-points): 13 s on 4 vCPUs (AMD EPYC).", "Our DFT code, HSE06 single point with band energies (14 atoms, 48 k-points, bands at 1 k-point): 6.0 min on 16 vCPUs (AMD EPYC).", "Our DFT code, HSE06 single point (14 atoms, 48 k-points): 3.4 min on 16 vCPUs (Intel Xeon).", "Our DFT code, r²SCAN single point with band energies (14 atoms, 72 k-points, bands at 4 k-points): 12 s on 16 vCPUs (Intel Xeon).", "Our DFT code, r²SCAN DFPT Γ-point phonons, permittivity and Born charges with their ground state (14 atoms, 128 k-points, further k-points of its own for the field's response): 6.6 min on 16 vCPUs (AMD EPYC).", "pydefect, finite-size charge corrections, 12 runs: 2 to 3 s each on 4 vCPUs (AMD EPYC), summing to 33 s.", "Its runs, timed or not, include those on the perfect crystal, and the semilocal search for the defect's structures."]}}